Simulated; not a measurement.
{"formula": "HfCuGe", "space_group": "Pnma", "property": "surface energy and work function", "of": {"face": "(1 0 0)", "termination": "Hf, with Cu at 1.03 Å beneath it as cut"}, "method": {"name": "r²SCAN on a slab", "program": "dft", "known_error": "In our r²SCAN tests, work functions were 0.2 eV too low on average and up to 0.7 (37 faces of 16 crystals), and five elements' mean surface energies within 21% of measurement; compounds' are untested."}, "notes": ["The surface stress is rough: in our test on one face of a metal, it went from 0.8 to 1.9 N/m with the mesh and the thickness.", "The cut parts a slightly buckled plane of atoms, and a face that ends in the whole plane can have very different values.", "The cut breaks 20.6 Hf–Cu (2.85 to 2.98 Å), 13.8 Hf–Ge (2.80 Å), 13.8 Hf–Hf (3.35 to 3.46 Å) and 6.9 Cu–Ge (2.55 Å) bonds per nm², for the two new faces together.", "The slab is bare and stoichiometric. A learned potential (PET-OMat) chose its cut and starting positions, from which r²SCAN relaxed it. A reconstruction may have been missed, and no other thickness was tried.", "The values leave out spin–orbit coupling.", "The remaining notes are on the crystal's structure and ground state.", "A real form can lie above another if it is made at high pressure or temperature. DFT can also misrank two forms, as r²SCAN puts rutile above anatase, and hcp Co above bcc."], "caution": "The crystal's structure or ground state is in some doubt; see the notes after the results.", "values": {"surface_energy_J_per_m2": 2.21, "work_function_eV": 3.09, "tensile_surface_stress_averaged_over_directions_N_per_m": -0.6, "outer_atoms_move_out_from_slab_middle_A": {"Hf": -0.32}}, "structure": {"cell": {"a": 6.477, "b": 3.944, "c": 7.374}, "sites": [["Hf", "4c", 0.0113, 0.25, 0.1928], ["Cu", "4c", 0.1697, 0.25, 0.5776], ["Ge", "4c", 0.2776, 0.25, 0.8977]], "relaxed_in": "r²SCAN", "starting_structure": "a calculated one from the Materials Project", "slab": {"atoms": 24, "thickness_A": 13.0, "surface_cell": {"a": 3.94, "b": 7.37, "gamma": 90.0}}}, "ground_state": {"method": "r²SCAN", "program": "dft", "energy_above_hull_meV_per_atom": 16, "magnetic_order": "none"}, "notes_on_the_results": {"notes": ["Another cut of this face gives 2.02 J/m², as the mean of its two sides.", "Another cut of this face gives 2.12 J/m², as the mean of its two sides.", "The remaining notes are on the crystal's structure and ground state.", "The crystal lies 16 meV per atom above another structure of this formula, one from the Materials Project in space group I4/mmm."]}, "run_times": {"this_property": ["The learned potential PET-OMat, first guess at the structure, which DFT may not use (12 atoms): 7 s on 4 vCPUs (AMD EPYC).", "The learned potential PET-OMat, screening and relaxations of candidate slabs, 3 runs (at most 112 atoms): from 46 s (1 face) to 2.3 min (13 faces) on 16 vCPUs, summing to 3.9 min.", "r²SCAN relaxation in a fixed cell (60 atoms, 20 k-points, cell with vacuum, 5 steps): 6 s on one H100 GPU.", "r²SCAN single point, 2 runs: 25 s (12 atoms, 1,134 k-points) and 2.4 min (60 atoms, 48 k-points, cell with vacuum) on 16 vCPUs (Intel Xeon).", "r²SCAN single point (12 atoms, 1,248 k-points): 2.8 min on 4 vCPUs (Intel Xeon 6975P-C).", "r²SCAN relaxation in a fixed cell (24 atoms, 60 k-points, cell with vacuum, 5 steps): 56 s on 4 vCPUs (AMD EPYC 9R45).", "r²SCAN relaxation in a fixed cell, 3 runs (cell with vacuum): from 58 s (24 atoms, 50 k-points, 5 steps) to 7.8 min (48 atoms, 30 k-points, 6 steps) on 16 vCPUs (Intel Xeon), summing to 10 min.", "r²SCAN single point (24 atoms, 126 k-points, cell with vacuum): 2.0 min on 4 vCPUs (Intel Xeon 6975P-C).", "r²SCAN single point, 5 runs: from 30 s (24 atoms, 112 k-points, cell with vacuum) to 4.3 min (48 atoms, 56 k-points, cell with vacuum) on 16 vCPUs, summing to 10 min.", "Together these used 7.7 vCPU-hours and 6 s of an H100.", "These runs were for 5 cuts of its faces together."]}}